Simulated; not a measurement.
{"formula": "AlNSeBr3", "space_group": "P2_1/c", "property": "band gap", "method": {"name": "HSE06, without phonons or spin–orbit coupling, but for the values that name the coupling", "program": "dft", "known_error": ""}, "notes": ["HSE06's band edges were sought on its k-mesh, at points where the ground state's bands lie at or near their edges, and where its own levels pointed to a narrower gap. So a place that symmetry doesn't fix is usually taken from those bands, and is only rough.", "Coordinates of k are in the reciprocal axes of the conventional cell."], "values": {"band_gap_eV": 2.65, "gap_type": "indirect", "valence_top_at": "near k = (0.13, 0, −0.33)", "conduction_bottom_at": "zone-boundary point k = (0.5, 0.5, −0.5)", "least_direct_gap_eV": 2.71, "least_direct_gap_at": "near k = (0.13, 0, −0.33)", "band_gap_with_spin_orbit_eV": 2.59}, "structure": {"cell": {"a": 7.612, "b": 9.82, "c": 9.891, "beta": 116.22}, "sites": [["Al", "4e", 0.2297, 0.1291, 0.3437], ["N", "4e", 0.1051, 0.0466, 0.4519], ["Se", "4e", 0.1591, 0.5351, 0.13], ["Br", "4e", 0.0568, 0.6718, 0.3716], ["Br", "4e", 0.384, 0.1751, 0.9547], ["Br", "4e", 0.4075, 0.5332, 0.7894]], "relaxed_in": "r²SCAN+rVV10", "starting_structure": "a calculated one from the Materials Project"}, "ground_state": {"method": "r²SCAN+rVV10", "program": "dft", "energy_above_hull_meV_per_atom": 184, "band_gap_eV": 2.03, "magnetic_order": "none"}, "notes_on_the_results": {"notes": ["The gap with spin–orbit coupling is HSE06's, less the 0.06 eV that the coupling takes from the gap in r²SCAN on this structure."]}, "run_times": {"this_property": ["HSE06 single point with band energies (24 atoms, 20 k-points, bands at 8 k-points): 46 s on 32 vCPUs (Intel Xeon).", "r²SCAN single point (24 atoms, 20 k-points): 15 s on 4 vCPUs (Intel Xeon).", "r²SCAN single point (24 atoms, 72 k-points): 8 s on 16 vCPUs (AMD EPYC).", "r²SCAN single point with band energies, 3 runs (24 atoms, 20 k-points): from 6 s (bands at 15 k-points) to 26 s (bands at 41 k-points) on 16 vCPUs, summing to 44 s.", "r²SCAN+SOC single point with band energies (24 atoms, 20 k-points, with a search for the band edges over many further k-points): 44 s on 16 vCPUs (Intel Xeon).", "Together these used 51 vCPU-minutes.", "Of these, the runs added for a study of the band edges with spin–orbit coupling (methods run: r²SCAN, r²SCAN+SOC) used 27 vCPU-minutes.", "A calculation may also rest on runs that weren't added for it."]}}